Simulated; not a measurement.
{"formula": "La4RhAl12", "space_group": "Im-3m", "property": "electric field gradients and quadrupole couplings", "method": {"name": "r²SCAN", "program": "dft", "known_error": "In our tests on 74 crystals, 83 quadrupole couplings of various elements lay typically 10% from the measured ones, and within 25% four times in five, though small ones can be far off."}, "notes": ["The gradients are for atoms at rest. Vzz is the tensor's principal value of largest size. A coupling is the size of eQVzz/h, for the isotope's tabulated quadrupole moment Q (Stone, IAEA, INDC(NDS)-0833, 2021). A site's number counts its element's sites in the structure's order."], "caution": "Some of these results are doubtful; see the notes after them.", "values": {"sites": {"La": {"Vzz_1e21_V_per_m2": 4.02, "asymmetry": 0.0, "isotope": "139La", "quadrupole_coupling_size_MHz": 20.0, "highest_NQR_line_MHz": 4.29}, "Rh": {"Vzz_1e21_V_per_m2": 0.0}, "Al1": {"Vzz_1e21_V_per_m2": 1.96, "asymmetry": 0.0, "Vzz_axis": "along ⟨100⟩", "isotope": "27Al", "quadrupole_coupling_size_MHz": 6.95, "highest_NQR_line_MHz": 2.08}, "Al2": {"Vzz_1e21_V_per_m2": -0.89, "asymmetry": 0.0, "Vzz_axis": "along ⟨100⟩ (towards a neighbouring Rh)", "isotope": "27Al", "quadrupole_coupling_size_MHz": 3.16, "highest_NQR_line_MHz": 0.947}}}, "structure": {"cell": {"a": 8.913}, "sites": [["La", "8c", 0.25, 0.25, 0.25], ["Rh", "2a", 0, 0, 0], ["Al", "12d", 0.25, 0, 0.5], ["Al", "12e", 0.2855, 0, 0]], "relaxed_in": "r²SCAN", "starting_structure": "a guess, made by putting other elements into a known structure and scaling its cell"}, "ground_state": {"method": "r²SCAN", "program": "dft", "energy_above_hull_meV_per_atom": 84, "magnetic_order": "none"}, "notes_on_the_results": {"notes": ["By Löwdin's projections, Al1's p orbital along the axis of Vzz holds 0.61 electrons, and the two across it 0.72 each on average; Al2's p orbital along the axis of Vzz holds 0.70 electrons, and the two across it 0.66 each on average. These counts move charge from anions to cations, so they compare only between sites with like neighbours, and to about 0.03 electron. In our tests an imbalance of under 0.2 electron followed the gradient poorly.", "At La, a coarser mesh of k-points may change the gradient by up to a quarter, or by 0.04 × 10²¹ V/m² where it is small."]}, "run_times": {"this_property": ["r²SCAN single point with electric field gradients, 2 runs (17 atoms): 16 s (7×7×7 k-mesh) and 17 s (500 k-points) on 4 vCPUs (AMD EPYC).", "r²SCAN single point (17 atoms, 7×7×7 k-mesh): 21 s on 4 vCPUs (AMD EPYC).", "Together these used 3.6 vCPU-minutes."]}}